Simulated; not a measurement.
{"formula": "BaAgInSn2", "space_group": "I-4m2", "property": "Mössbauer parameters", "of": {"nucleus": "119Sn"}, "method": {"name": "r²SCAN", "program": "dft", "known_error": "In our tests its isomer shifts missed 27 measured ones by 0.12 mm/s on average, and its splittings were typically a quarter off, and too large for tin(II)."}, "notes": ["The parameters are for atoms at rest. Velocities are for the γ ray of 23.87 keV. The splitting has the sign of eQVzz, for the excited level's tabulated quadrupole moment Q of −132 mb (Stone, IAEA, INDC(NDS)-0833, 2021).", "The isomer shift is against CaSnO₃ or SnO₂, from the density at the nucleus by a straight line that is fitted to the measured shifts of 27 sites. How well it ranks similar crystals hasn't been tested.", "Spin–orbit coupling is left out, which can move the gradients at and beside In and Sn. In our tests it moved some heavy elements' by next to nothing, and Bi's in Bi₂Se₃ by over half."], "caution": "The crystal's structure or ground state is in some doubt; see the notes after the results.", "values": {"sites": {"Sn": {"isomer_shift_mm_per_s": 1.98, "quadrupole_splitting_mm_per_s": 1.04, "Vzz_1e21_V_per_m2": -12.2, "asymmetry": 0.42, "Vzz_axis": "at right angles to c"}}}, "structure": {"cell": {"a": 4.974, "c": 11.769}, "sites": [["Ba", "2a", 0, 0, 0], ["Ag", "2c", 0, 0.5, 0.25], ["In", "2d", 0, 0.5, 0.75], ["Sn", "4e", 0, 0, 0.379]], "relaxed_in": "r²SCAN", "starting_structure": "a calculated one from the Alexandria database"}, "ground_state": {"method": "r²SCAN", "program": "dft", "energy_above_hull_meV_per_atom": 35, "magnetic_order": "none"}, "notes_on_the_results": {"notes": ["By Löwdin's projections, Sn's valence shell holds 1.36 s and 2.94 p electrons, of which the p orbital along the axis of Vzz holds 1.18 electrons, and the two across it 0.88 each on average. These counts move charge from anions to cations, so they compare only between sites with like neighbours, and to about 0.03 electron. In our tests such counts followed large changes of a gradient, but not always those of about 10%. In a few test crystals an s electron was worth about +3.6 mm/s of shift, and a p electron −0.4.", "The remaining notes are on the crystal's structure and ground state.", "Another structure of this formula, one from OQMD in space group I4mm, lies 29 meV per atom below the crystal."]}, "run_times": {"this_property": ["r²SCAN single point with electric field gradients (5 atoms, 3,087 k-points): 23 s on 16 vCPUs (Intel Xeon).", "r²SCAN single point with electric field gradients (5 atoms, 1,600 k-points): 42 s on 4 vCPUs (Intel Xeon).", "r²SCAN single point (5 atoms, 600 k-points): 20 s on 4 vCPUs (Intel Xeon).", "Together these used 10 vCPU-minutes."]}}